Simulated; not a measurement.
{"formula": "BeO", "space_group": "P4_2/mnm", "property": "large polarons", "method": {"name": "r²SCAN, by Fröhlich's model and Feynman's solution of it, from the band masses, the Born charges and the vibrations at Γ", "program": "dft", "known_error": "In our tests on six simple semiconductors and halides, the electrons' coupling lay within 20% of the value that follows from measurements in five (listed by Devreese, arXiv:cond-mat/0004497) and was half of it in CuCl (whose measured phonon we took from memory), and holes, edges of d or f bands and compounds of Pb, Bi or Po weren't tested."}, "notes": ["Masses are in electron masses, at the polar phonons' energy from each band edge, and α is the Fröhlich coupling. The model leaves out short-range forces, which can trap a carrier whatever its α.", "Here k is in the reciprocal vectors of the cell that is given.", "The remaining notes are on the crystal's structure and ground state.", "A real form can lie above another if it is made at high pressure or temperature. DFT can also misrank two forms, as r²SCAN puts rutile above anatase, and hcp Co above bcc.", "The gap in r²SCAN is typically 20 to 30% too narrow, by our tests."], "caution": "Some of these results are doubtful; see the notes after them.", "structure": {"cell": {"a": 4.604, "c": 2.683}, "sites": [["Be", "4f", 0.1733, 0.1733, 0], ["O", "4g", 0.1888, 0.8112, 0]], "relaxed_in": "r²SCAN", "starting_structure": "a calculated one from the Materials Project"}, "values": {"electron_frohlich_coupling": 1.54, "electron_polaron_binding_meV": 213, "electron_polaron_mass_m_e": 0.79, "hole_frohlich_coupling": 3.12, "hole_polaron_binding_meV": 442, "hole_polaron_mass_m_e": 4.6, "mean_longitudinal_polar_phonon_meV": 135}, "ground_state": {"method": "r²SCAN", "program": "dft", "energy_above_hull_meV_per_atom": 15, "magnetic_order": "none"}, "notes_on_the_results": {"notes": ["ε∞ is 2.88 and ε₀ is 6.78, and 1/ε∞ − 1/ε₀, as a mean over directions, is 0.199. The longitudinal polar modes that screen most lie at about 139 meV.", "Electrons, at Γ: the conductivity mass is 0.59, and α uses ⟨√m⟩² = 0.59. Summed over the polar modes, α is 1.54, and with a mean phonon of 135 meV the length √(ħ/2mω) is 6.9 Å. The polaron is bound by 213 meV, and its mass is 0.79.", "Holes, at a point near k = (0.07, 0.07, 0.02): the conductivity mass is 2.4, and α uses ⟨√m⟩² = 2.4. Summed over the polar modes, α is 3.12, and with a mean phonon of 136 meV the length √(ħ/2mω) is 3.4 Å. The polaron is bound by 442 meV, and its mass is 4.6. So heavy a carrier, with so short a length, may really be a small polaron, which this model doesn't describe.", "The remaining notes are on the crystal's structure and ground state.", "The crystal lies 15 meV per atom above another structure of this formula, a measured one (COD 9008861) in space group P6_3mc."]}, "run_times": {"this_property": ["r²SCAN DFPT Γ-point phonons, permittivity and Born charges with their ground state (8 atoms, 160 k-points): 21 s on 4 vCPUs (AMD EPYC).", "r²SCAN single point with band energies, 3 runs (8 atoms, 160 k-points): from 1 s (bands at 49 k-points) to 2 s (bands at 190 k-points) on 4 vCPUs (AMD EPYC), summing to 4 s.", "Together these used 1.7 vCPU-minutes."]}}